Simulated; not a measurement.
{"formula": "La2ZrPd9", "space_group": "P4/mmm", "property": "Bader charges", "method": {"name": "r²SCAN, with Bader's analysis of the density", "program": "our DFT code", "known_error": "In our tests on over 100 crystals, our DFT code's and VASP's mean charges of an element differed by 0.01 e in the median, and by about 0.3 e at most, in perchlorates, where our DFT code's match a calculation with all the electrons."}, "notes": ["Sites are numbered by element in the order of the structure's list, and are given only where an element's atoms differ by 0.05 e or more.", "A Bader charge is not an oxidation state: in a salt it's usually smaller, and in an alloy it also counts how the atoms share the space.", "Our own script averages the atoms' charges, and gives any maximum of the density on a bond between two like atoms of a non-metal or metalloid to those atoms.", "Electrons between the atoms, as in an electride, count as an atom's unless the density has a maximum there."], "structure": {"cell": {"a": 4.13, "c": 12.417}, "sites": [["La", "2g", 0, 0, 0.3301], ["Zr", "1a", 0, 0, 0], ["Pd", "1c", 0.5, 0.5, 0], ["Pd", "2e", 0, 0.5, 0.5], ["Pd", "2h", 0.5, 0.5, 0.3262], ["Pd", "4i", 0, 0.5, 0.1526]], "relaxed_in": "r²SCAN", "starting_structure": "a calculated one from the Alexandria database"}, "values": {"mean_charges_e": {"La": 1.46, "Zr": 1.81, "Pd": -0.52}, "charges_of_unlike_sites_e": {"Pd1": -0.5, "Pd2": -0.5, "Pd3": -0.52, "Pd4": -0.55}, "mean_basin_volumes_Å3": {"La": 18.0, "Zr": 12.7, "Pd": 18.1}}, "ground_state": {"method": "r²SCAN", "program": "our DFT code", "energy_above_hull_meV_per_atom": 4, "magnetic_order": "none"}, "run_times": {"this_property": ["Our DFT code, r²SCAN single point with Bader charges (12 atoms, 432 k-points): 32 s on 4 vCPUs (AMD EPYC)."]}}